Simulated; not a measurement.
{"step": "MoN(CO)2* → Mo(CO)2* + N*", "face": "Mo(110)", "about": "Part of a network of reactions for the thermal atomic layer deposition of Mo on itself. The slab was cut from the crystal at rev-vdW-DF2's lattice (a = 3.149 Å), and is 6.7 Å thick, with its lowest 50% of atoms held. In rev-vdW-DF2's tests of this slab with Cl, CO and an adatom, a finer k-mesh than the energies' moved an energy of adsorption by up to 0.03 eV (1.5%), a wider cell (where the site was the same) by 0.02 eV (0.8%), and more held layers by 0.02 eV (0.9%), where the percentages are of those energies' mean size. ", "method": "Plane-wave PAW DFT in our DFT code. rev-vdW-DF2 made the structures and vibrations, from starts that learned potentials proposed, and r²SCAN+rVV10, optB88-vdW and RPBE are single points on those structures. optB88-vdW is close kin to rev-vdW-DF2, so their agreement shows little, and RPBE has no dispersion, so it binds large fragments too weakly. A star marks what is adsorbed. Each fragment is alone in its cell on a clean face, where a film that grows is crowded and rough. Energies are electronic, with no zero-point energy unless they say so. The slab is Mo64, with its lowest 32 atoms held, in a cell of 1.12 nm² by 22.5 Å, with a dipole correction. Its k-mesh is 2×2 shifted for structures and 3×3 for energies, which are extrapolated from a Gaussian smearing of 0.2 eV. Each energy had a search for lower electronic states. rev-vdW-DF2's also tested for a magnet, and the other methods have spin only where it found one. Wavenumbers are with the slab held still, so by the reduced mass the stretch of a bond to one of its atoms is too low, by up to about half where that atom is much the lighter. Reactants and products are each at their lowest found, and apart, from runs that aren't among those timed here. Atoms count as bonded within 1.22 times the sum of their covalent radii plus 0.1 Å, and hollows of different stacking aren't told apart.", "search": "The learned potential PET-MAD began 18 scans and 40 guesses with the bonds half made, and refined the lowest, which it also tried at 24 other places. Another learned potential climbed from 32 copies of the lowest tops. DFT tried 3 of the lowest paths, and a lower one may exist. Moves between sites and conformers are taken to be faster than the step. One calculator jumped between all these structures, which is the likely cause of any warning on its trajectory's energy.", "known_errors": ["Against 15 barriers of small molecules on Ru, Rh, Ir and NiAl, derived from measurements (three are those of functionals that match molecular beams, one of them RPBE), the mean absolute error was 0.41 eV (46% of the mean size) in rev-vdW-DF2, 0.50 (55%) in r²SCAN+rVV10, 0.35 (39%) in optB88-vdW and 0.16 (18%) in RPBE. On average rev-vdW-DF2 put the 7 from the gas 0.56 eV (77%) too low, the 5 splittings on the surface 0.29 eV (31%) too low and the 3 recombinations 0.28 eV (22%) too high. In rev-vdW-DF2, 29 differences between them of over 0.2 eV (0.87 on average) were 58% off, and 86% had the right sign. So rev-vdW-DF2 missed our pass mark (0.2 eV and 25%, with differences under 50% off and 85% right in sign). RPBE met it. Trends between faces are barely tested. No measured case had a halogen, a precursor or a large ligand, or was on Mo or a silicide.", "In all 26 whole reactions that were checked against tabulated enthalpies (of metal halides, carbonyls and RuO₄), all four methods put the way from the gaseous precursor to the film too far uphill, by a mean 1.6 to 1.9 eV a molecule (47% to 57% of the mean size). Their spread doesn't show this error, and how it's shared among the steps is unknown.", "A random 162 steps were searched again on PET-MAD alone, about three times as hard and from another seed. In rev-vdW-DF2 its top was over 0.1 eV lower (about 14% of a typical barrier) in 24, and that much higher in 11. Only 10 of the lower ones were converged saddles that lead to the products, and those were at most 0.5 eV lower.", "As a test of the program alone, VASP made r²SCAN+rVV10 single points on the same structures for 1099 steps of smaller fragments without spin. Its barriers differed from our DFT code's by a mean 0.004 eV (0.6% of their mean size), and by at most 0.03."], "outcome": "The top is a saddle that was converged on DFT's forces, with a negative curvature along its mode. DFT relaxations from its two sides gave the structures before and after it. Those could stop at 0.05 eV/Å, so either may be a shelf and no true minimum.", "top_above_the_reactants_eV": {"rev-vdW-DF2": 0.75, "r²SCAN+rVV10": 0.7, "optB88-vdW": 0.74, "RPBE": 0.79, "range": "0.09 eV, 12% of their mean size (0.05 eV without RPBE)"}, "reaction_energy_eV": {"rev-vdW-DF2": 0.22, "r²SCAN+rVV10": 0.16, "optB88-vdW": 0.18, "RPBE": 0.14, "range": "0.08 eV, 46% of their mean size (0.06 eV without RPBE)", "signs": "agree"}, "rates": {"about": "By transition-state theory, at kT/h over the highest in free energy of the top and the two sides, with no tunnelling, diffusion or count of equivalent paths. Where two fragments meet, a constant is per site, and is to be multiplied by both coverages. The adsorbate's atoms vibrate harmonically on a rigid slab, with imaginary modes and those under 50 cm⁻¹ raised to that, which understates the entropy of what is loosely bound.", "°C": [200, 300, 400], "forward": {"rev-vdW-DF2_zero_point_change_to_the_top_eV": -0.02, "rev-vdW-DF2_prefactor_over_the_top_at_300_°C_per_s": "4.0e+12", "log10_rate_constant_per_s": {"rev-vdW-DF2": [4.8, 6.2, 7.1], "r²SCAN+rVV10": [5.3, 6.6, 7.5], "optB88-vdW": [4.9, 6.3, 7.2], "RPBE": [4.3, 5.8, 6.8], "range": [1.0, 0.8, 0.7], "range_without_RPBE": [0.5, 0.4, 0.4]}}, "backward": {"rev-vdW-DF2_zero_point_change_to_the_top_eV": -0.02, "rev-vdW-DF2_prefactor_over_the_top_at_300_°C_per_s": "6.8e+12", "log10_rate_constant_per_s": {"rev-vdW-DF2": [7.4, 8.4, 9.1], "r²SCAN+rVV10": [7.2, 8.2, 8.9], "optB88-vdW": [7.1, 8.2, 8.9], "RPBE": [6.2, 7.3, 8.2], "range": [1.2, 1.1, 0.9], "range_without_RPBE": [0.3, 0.2, 0.2]}}}, "in_rev-vdW-DF2": {"apart": {"MoN(CO)2*": "Mo to 4 Mo; C to 3 Mo (×2); O to 1 Mo; N to 3 Mo", "Mo(CO)2*": "Mo to 4 Mo; C to 3 Mo (×2); O to 1 Mo (×2)", "N*": "N to 3 Mo"}, "along_the_path": {"before": {"eV_against_the_top_on_the_structures_mesh": -0.4, "parting_Mo1–N6_Å": 2.17, "bonded": "Mo to 4 Mo; C to 3 Mo (×2); O to 3 Mo; O to 1 Mo; N to 3 Mo"}, "top": {"eV_against_the_top_on_the_structures_mesh": 0.0, "parting_Mo1–N6_Å": 2.92, "bonded": "Mo to 4 Mo; C to 3 Mo (×2); O to 2 Mo; O to 1 Mo; N to 4 Mo"}, "after": {"eV_against_the_top_on_the_structures_mesh": -0.21, "parting_Mo1–N6_Å": 3.7, "bonded": "Mo to 4 Mo; C to 3 Mo (×2); O to 2 Mo; O to 1 Mo; N to 3 Mo"}}, "at_the_top": {"bonds_to_the_slab_Å": {"Mo1–Mo(s)": [2.45, 2.6, 2.92, 2.92], "C2–Mo(s)": [2.12, 2.37, 2.43], "O3–Mo(s)": [2.13, 2.53], "C4–Mo(s)": [2.13, 2.25, 2.29], "O5–Mo(s)": [2.09], "N6–Mo(s)": [1.94, 2.0, 2.29, 2.6]}, "own_bonds_Å": {"Mo1–C2": 2.05, "C2–O3": 1.34, "Mo1–C4": 2.12, "C4–O5": 1.31}, "bader_charge_e": -2.99, "bader_charges_e": {"Mo1": 0.68, "C2": -0.17, "O3": -1.08, "C4": -0.12, "O5": -1.05, "N6": -1.25}, "work_function_eV": {"clean": 4.84, "with_it": 4.7}, "d_band_centre_of_the_bonded_atoms_when_clean_eV": -0.21, "largest_move_of_a_slab_atom_Å": 0.21, "wavenumbers_cm-1": "99i 117 143 145 171 203 290 313 349 371 398 404 442 461 480 540 1102 1181", "structure_Å": "Mo1 0.00 0.00 1.96; C2 -0.79 1.85 1.57; O3 -1.08 3.12 1.89; C4 2.09 0.14 1.60; O5 3.07 0.77 2.19; N6 0.69 -2.72 1.17; Mo(s) -1.93 1.00 0.01; Mo(s) -0.95 -1.54 0.10; Mo(s) 0.84 1.18 -0.02; Mo(s) 1.83 -1.42 0.18; Mo(s) -0.09 3.63 0.08; Mo(s) -2.80 3.64 0.11; Mo(s) 3.56 1.08 0.18; Mo(s) -0.08 -4.13 0.07; Mo(s) 2.66 -4.02 0.06"}}, "run_times": ["a search for a fragment's poses with the learned potential PET-MAD (70 atoms): 511 s on 16 vCPUs (AMD EPYC).", "a search for a step's saddles with the learned potential PET-MAD (70 atoms): 822 s on 16 vCPUs (AMD EPYC).", "rev-vdW-DF2 search for a saddle and its ends in our DFT code, with the learned potential PET-MAD choosing the steps (70 atoms): 3,621 s on 16 vCPUs (AMD EPYC).", "rev-vdW-DF2 relaxation of a slab in our DFT code (64 atoms): 29 s on 16 vCPUs (AMD EPYC).", "rev-vdW-DF2 single point on a slab in our DFT code, with a search for lower electronic states, 3 runs (64 to 70 atoms): 19 to 346 s each on 16 vCPUs (AMD EPYC).", "r²SCAN+rVV10 single point on a slab in our DFT code, with a search for lower electronic states, 2 runs (64 to 70 atoms): 123 to 181 s each on 16 vCPUs (AMD EPYC).", "optB88-vdW single point on a slab in our DFT code, with a search for lower electronic states, 2 runs (64 to 70 atoms): 37 to 83 s each on 16 vCPUs (AMD EPYC).", "RPBE single point on a slab in our DFT code, with a search for lower electronic states, 2 runs (64 to 70 atoms): 32 to 72 s each on 16 vCPUs (AMD EPYC).", "searches for saddles and their ends with a learned potential, and not DFT (70 atoms): 24 s on one shared H100.", "rev-vdW-DF2 force constants of an adsorbate by finite differences in our DFT code (70 atoms): 846 s on 16 vCPUs (AMD EPYC)."]}